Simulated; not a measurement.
{"formula": "Cu2CoB2O6", "space_group": "P2_1/c", "property": "effective masses", "method": {"name": "r²SCAN+U without spin–orbit coupling or phonons, as the bare bands' conductivity masses, averaged over each edge's carriers at 300 K", "program": "The DFT code and BoltzTraP2 26.3.1"}, "notes": ["A carrier's mass is the harmonic mean over directions.", "The distance to the next band is the least at one k-point, among the states within 0.1 eV of the edge.", "The moments are held in their order, which a real crystal may have lost at 300 K. Another order, even of nearly the same energy, can halve or double a heavy mass.", "Values are capped at 50 mₑ. A heavier mass is only rough, and the interpolation's noise can make it far too light.", "These masses can depend strongly on the U, and with the same U two codes differed by a quarter in one of our tests. Real carriers in such a crystal may hop as small polarons, which are left out.", "Coordinates of k are in the reciprocal axes of the conventional cell.", "The remaining notes are on the crystal's structure and ground state.", "r²SCAN binds monovalent Cu in oxides too weakly against divalent Cu and the metal, by about 0.1 eV for each Cu atom in our test against measurement. So it makes Cu₂O unstable against CuO and Cu, though the real one is stable.", "r²SCAN+U can choose the wrong magnetic order, or give one to a crystal that really has none."], "caution": "Some of these results are doubtful; see the notes after them.", "structure": {"cell": {"a": 3.243, "b": 14.854, "c": 9.137, "beta": 93.91}, "sites": [["Cu", "4e", 0.1647, 0.2414, 0.1227], ["Cu", "4e", 0.1836, 0.0438, 0.6382], ["Co", "4e", 0.3213, 0.6365, 0.6257], ["B", "4e", 0.3093, 0.652, 0.0957], ["B", "4e", 0.3681, 0.0806, 0.1638], ["O", "4e", 0.1597, 0.1559, 0.7388], ["O", "4e", 0.1917, 0.117, 0.0374], ["O", "4e", 0.1737, 0.5727, 0.0376], ["O", "4e", 0.2657, 0.7329, 0.0292], ["O", "4e", 0.4258, 0.5054, 0.7008], ["O", "4e", 0.489, 0.1522, 0.2627]], "relaxed_in": "r²SCAN+U (U = 2.3 eV on Co)", "starting_structure": "a measured one from the Crystallography Open Database"}, "values": {"electron_mass_mₑ": 13, "electron_masses_by_direction_mₑ": {"at 9° from [101]": 6.0, "at 25° from a": 14, "along b": "over 50"}, "electron_density_of_states_mass_mₑ": 11, "effective_density_of_conduction_states_at_300_K_per_cm3": 9.1e+20, "conduction_bottom_at": "near k = (0.04, 0, 0.29)", "distance_to_the_next_conduction_band_of_its_spin_eV": 0.0, "hole_mass_mₑ": 4.5, "hole_masses_by_direction_mₑ": {"at 5° from the normal to the bc plane": 2.1, "at 5° from c": 5.7, "along b": "over 50"}, "hole_density_of_states_mass_mₑ": 5.1, "effective_density_of_valence_states_at_300_K_per_cm3": 2.9e+20, "valence_top_at": "zone-boundary point k = (0, 0.5, 0)", "distance_to_the_next_valence_band_of_its_spin_eV": 0.0}, "ground_state": {"method": "r²SCAN+U", "program": "dft", "energy_above_hull_meV_per_atom": 47, "magnetic_order": "antiferromagnetic"}, "notes_on_the_results": {"notes": ["Electrons, whose edge lies at a point near k = (0.04, 0, 0.29): 5.98 mₑ at 9° from [101], 14.0 at 25° from a and 1000 along b, with a harmonic mean of 12.5. Their density-of-states mass, with all bands and valleys, is 11.0 mₑ. At the edge's own wavevector, the next band of its spin lies 0.09 eV higher. Among the states within 0.1 eV of the edge, that vertical distance falls to zero.", "Holes, whose edge lies at the zone-boundary point k = (0, 0.5, 0): 2.07 mₑ at 5° from the normal to the bc plane, 5.70 at 5° from c and 110 along b, with a harmonic mean of 4.50. Their density-of-states mass, with all bands and valleys, is 5.09 mₑ. At the edge's own wavevector, the next band of its spin lies 0.20 eV lower. Among the states within 0.1 eV of the edge, that vertical distance falls to zero.", "HSE06 puts the valence top near k = (0.04, 0, 0.29), so the holes' masses may differ from these.", "The gap of these bands, 1.36 eV, is well under HSE06's, 3.11, but HSE06 can overstate the gaps of such compounds, so either may be the nearer.", "A check of the slopes at some points suggests that the interpolation makes the electrons about 8% too heavy.", "The remaining notes are on the crystal's structure and ground state.", "The crystal has moments on Cu, which has no U, and in our tests on such compounds the gap in r²SCAN+U was typically a third of HSE06's."], "on_the_method": {"known_error": "We have no test on magnets or on bands as narrow as its electrons' and holes', whose masses depend strongly on the functional and the U, and whose real carriers often hop as small polarons."}}, "run_times": {"this_property": ["r²SCAN+U single point with band energies, 10 runs (44 atoms, 96 k-points, spin-polarised): from 83 s (bands at 1 k-point) to 4.7 min (bands at 160 k-points) on 16 vCPUs (AMD EPYC), summing to 37 min.", "BoltzTraP2, band interpolation and Boltzmann transport (44 atoms, 24 bands, 551 irreducible k-points): 10 s on 4 vCPUs (Intel Xeon).", "Together these used 9.9 vCPU-hours."]}}